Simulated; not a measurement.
{"formula": "La2ScSnC", "space_group": "P4/mmm", "property": "optical response and colour of a metal", "method": {"name": "r²SCAN", "program": "dft", "known_error": "In our tests on 21 metals, its reflectance near 633 nm missed the measured one by 4 percentage points in the median, but by 19 to 28 in copper, TiN and AuAl₂, and in an earlier test by 38 in VN."}, "notes": ["The spectrum is that of independent particles, without local fields or spin–orbit coupling. The free electrons' damping isn't calculated, but taken as 0.1 eV. The transitions between bands are smeared by 0.1 eV, and their lifetimes, which would smooth peaks and dips, are left out.", "A reflectance is a flat surface's at normal incidence, and the colour is that of its mirror reflection in daylight. They and ε are means over polarisations. The film is free-standing and has that mean ε, and the sunlight is AM1.5G. The sphere is far smaller than the wavelength, and a value for a range is a mean over photon energy. The dip is the lowest clear local minimum from 390 to 750 nm, and its place is only rough.", "r²SCAN misplaces the f levels of La, so the transitions from or to them are unreliable.", "The lowest plasmon is taken as the first energy at which ε₁ rises through zero with an ε₂ under 2, or under 5 if that zero is sharp. The strongest peak of energy loss can lie far higher. Over 8 eV ε₁ often grazes zero, so the plasmon can be many eV wide, and another zero could have counted. Its energy hasn't been tested against measurement."], "values": {"unscreened_plasma_energy_of_free_electrons_eV": 2.81, "least_unscreened_plasma_energy_over_polarisations_eV": 2.69, "polarisation_of_plasmon_and_onset": "along c", "lowest_plasmon_eV": 12.72, "interband_onset_eV": null, "reflectance_percent": {"450 nm": 41, "550 nm": 45, "633 nm": 45, "650 nm": 44}, "permittivity_at_633_nm": {"ε1": 6.7, "ε2": 16}, "dip_in_reflectance": {"wavelength_nm": 450, "reflectance_percent": 41}, "interband_ε2": {"0.5 eV": 13, "0.75 eV": 21, "1 eV": 20, "1.25 eV": 19, "1.5 eV": 16, "2 eV": 16, "3 eV": 14, "5 eV": 8.7}, "colour_CIELAB": {"L*": 73, "a*": -2, "b*": 3, "C*": 4}, "sunlight_absorbed_by_an_opaque_piece_percent": 53, "daylight_through_a_10_nm_film_percent": 29, "width_of_hyperbolic_range_eV": 0.0, "absorption_of_a_small_sphere_in_water_um2_per_um3": {"400 to 700 nm": 14, "700 to 1350 nm": 6.2}, "mean_interband_ε2_from_800_to_2500_nm": 18}, "structure": {"cell": {"a": 5.25, "c": 4.615}, "sites": [["La", "2e", 0, 0.5, 0.5], ["Sc", "1a", 0, 0, 0], ["Sn", "1c", 0.5, 0.5, 0], ["C", "1b", 0, 0, 0.5]], "relaxed_in": "r²SCAN", "starting_structure": "a calculated one from the Alexandria database"}, "ground_state": {"method": "r²SCAN", "program": "dft", "energy_above_hull_meV_per_atom": 92, "magnetic_order": "none"}, "notes_on_the_results": {"notes": ["The free electrons' plasma energy is 2.81 eV (2.7 across c and 3.0 along c). The plasmon is given for light polarised along c, where the crystal conducts best. That polarisation's ε₁ first rises through zero at 0.74 eV, but with an ε₂ of 23 that is too damped to count as a plasmon. The lowest zero that is sharp, or has little loss, is the plasmon at 12.72 eV.", "Up to 8 eV, the mean ε₂ of the transitions between bands has local peaks of 20 at 0.8 eV and 14 at 3.1 eV. For light polarised along c, the ε₂ of the transitions between bands is already over 1 at 0.3 eV, the lowest energy that is looked at, so no onset is given. A clear window, in which it stays under 1 just above the plasmon, is looked for only where the plasmon lies under 5 eV.", "At 633 nm, by axis, ε is 8.1 + 19i across c and 4.0 + 11i along c. Depending on the polarisation, it reflects 48% across c and 38% along c, a contrast of 10 points.", "The absorption of a small sphere of it in water has no strong, clear peak between 0.5 and 5 eV, but rises to 59 μm² per μm³ by 5 eV. The sphere's plasmon needs ε₁ near −3.5 and a small ε₂.", "From 3.88 eV to 4.94 eV, ε₁ is negative for one polarisation and positive for another, and that is the widest of several such stretches. But to count as hyperbolic it has to be larger in size than ε₂ in both, and no such range is 0.05 eV wide. Within that stretch it comes nearest at 4.40 eV, where ε is −2.3 + 7.6i across c and 3.7 + 8.4i along c."]}, "run_times": {"this_property": ["r²SCAN single point with independent-particle optics (5 atoms, 448 k-points, 112-point k-mesh for the optics, 94 bands, k·p interpolation between the k-points): 50 s on 4 vCPUs (AMD EPYC)."]}}